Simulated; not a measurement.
{"formula": "Rb2KCdBr5", "space_group": "I4/mcm", "property": "refractive index and optical absorption", "method": {"name": "r²SCAN+rVV10 by independent particles, moved to HSE06's gap, without excitons, local fields, phonons or spin–orbit coupling", "program": "dft", "known_error": "In our tests on 54 crystals with direct gaps over 1.2 eV, it missed the refractive index measured below the gap by 3% on average, while Abbe numbers were about a quarter too high, and absorption near the edge was often only half the measured."}, "notes": ["The onsets rest on HSE06's gap, which is too narrow in such halides, and leave out excitons, which lower a real edge and so take back part of that error. In our tests on five, that gap lay from 1.5 eV under the measured edge of absorption to 0.3 above it.", "The remaining notes are on the crystal's structure and ground state.", "The gap of a halide in r²SCAN+rVV10 is typically 25 to 35% too narrow, by our tests."], "caution": "Some of these results are doubtful; see the notes after them.", "structure": {"cell": {"a": 8.861, "c": 15.767}, "sites": [["Rb", "8h", 0.1498, 0.6498, 0], ["K", "4a", 0, 0, 0.25], ["Cd", "4b", 0, 0.5, 0.25], ["Br", "4c", 0, 0, 0], ["Br", "16l", 0.1621, 0.6621, 0.3513]], "relaxed_in": "r²SCAN+rVV10", "starting_structure": "a calculated one from the Alexandria database"}, "values": {"refractive_index_at_long_wavelengths": 1.73, "electronic_permittivity": 2.99, "refractive_index_at_589_nm": 1.76, "refractive_index_at_589_nm_by_polarisation": {"across c": 1.76, "along c": 1.77}, "birefringence_at_long_wavelengths": 0.013, "birefringence_at_589_nm": 0.015, "abbe_number": 31, "onset_of_direct_absorption_at_1_per_μm_eV": 4.28, "onset_above_band_gap_eV": 0.21, "onset_of_direct_absorption_at_10_per_μm_eV": 5.02, "direct_absorption_at_589_nm_per_μm": 0, "efficiency_of_an_ideal_solar_cell_0.5_μm_thick_by_direct_absorption_percent": 0.0}, "ground_state": {"method": "r²SCAN+rVV10", "program": "dft", "energy_above_hull_meV_per_atom": 48, "magnetic_order": "none"}, "notes_on_the_results": {"notes": ["Every transition is moved up by 0.67 eV, which makes the least direct gap 4.16 eV, as in HSE06. The band gap in HSE06 is 4.06 eV, and without phonons nothing is absorbed between the two.", "The transition across r²SCAN+rVV10's least direct gap, at Γ, is forbidden or nearly so: its Kane energy 2|p|²/m is under 0.01 eV. The first transition at that point whose mean Kane energy is 1 eV or more lies 0.10 eV higher.", "The polarisations' onsets lie close together: their spread, from where one reaches 1 per μm to where all do, is 0.05 eV.", "Up to 11 eV, the mean ε₂, smoothed by 0.1 eV, has peaks of 2.0 at 6.8 eV and 4.9 at 8.4 eV.", "Spin–orbit coupling, which is left out, narrows the band gap by 0.06 eV, and may move the onsets by as much."]}, "run_times": {"this_property": ["HSE06 single point with band energies (18 atoms, 16 k-points, bands at 2 k-points): 27 s on 16 vCPUs (Intel Xeon).", "r²SCAN+rVV10 single point with independent-particle optics (18 atoms, 32 k-points, 188 bands, k·p interpolation between the k-points): 1.7 min on 4 vCPUs (Intel Xeon).", "r²SCAN+rVV10 single point with independent-particle optics (18 atoms, 32 k-points, 1 k-point for the optics, 43 empty bands): 66 s on 4 vCPUs (Intel Xeon).", "Together these used 19 vCPU-minutes."]}}